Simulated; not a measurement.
{"formula": "Cu3PS4", "space_group": "Pmn2_1", "property": "relaxed structure and ground state", "method": {"name": "rev-vdW-DF2", "program": "VASP 6.6.1", "in_general": "The crystal is relaxed with density functional theory in VASP, a plane-wave PAW code, using rev-vdW-DF2, a nonlocal van der Waals functional, with spin. DFT starts from a learned potential's guess (PET-MAD or PET-OMat) where that lies near the starting structure, and from the starting structure too where the guess goes far. A few collinear magnetic orders are tried wherever a moment survives, and the relaxation keeps the starting symmetry unless such an order lowers it. All this is at 0 K, for perfectly ordered crystals, without zero-point energy, spin–orbit coupling or a Hubbard U. VASP gives the energies, forces and stresses, and our own optimiser moves the atoms and the cell, with the stress corrected for the finite cutoff."}, "structure": {"cell": {"a": 7.243, "b": 6.317, "c": 6.069}, "sites": [["Cu", "2a", 0, 0.1516, 0], ["Cu", "4b", 0.2468, 0.3244, 0.4908], ["P", "2a", 0, 0.8258, 0.5019], ["S", "2a", 0, 0.1369, 0.6236], ["S", "2a", 0, 0.8213, 0.1557], ["S", "4b", 0.2386, 0.6668, 0.6176]], "relaxed_in": "rev-vdW-DF2", "starting_structure": "a measured one from the Crystallography Open Database", "before_relaxation": {"space_group": "Pmn2_1", "cell": {"a": 7.282, "b": 6.339, "c": 6.075}, "sites": [["Cu", "2a", 0, 0.1475, 0], ["Cu", "4b", 0.2456, 0.3216, 0.489], ["P", "2a", 0, 0.8234, 0.5016], ["S", "2a", 0, 0.1281, 0.6193], ["S", "2a", 0, 0.8175, 0.1601], ["S", "4b", 0.233, 0.668, 0.6119]]}}, "values": {"volume_Å3_per_atom": 17.35, "density_g_per_cm3": 4.18, "formation_energy_eV_per_atom": -0.317, "band_gap_eV": 0.98, "least_direct_gap_eV": 0.99, "magnetic_order": "none"}, "measured": ["Measured at an unlisted temperature: a = 7.282 Å, b = 6.339 Å and c = 6.075 Å (Zeitschrift für Kristallographie 217, 51, 2002; COD 8104123). The relaxed volume is 1.0% smaller. In the measured cell, the relaxed fractional coordinates put every atom within 0.06 Å of its measured place."], "notes_on_the_results": {"notes": ["Relaxed Cu₃PS₄: space group Pmn2_1, 16 atoms in the primitive cell, 17.35 Å³ per atom, 4.18 g/cm³", "Neighbours: Cu1 has 4 S (2 at 2.29 and 2 at 2.33 Å) [CuS₄ tetrahedron]. Cu2 has 4 S at 2.27 to 2.30 Å [CuS₄ tetrahedron, angles 105 to 114°]. P has 4 S (2 at 2.10 and 2 at 2.12 Å). S1 has 1 P at 2.10 Å and 3 Cu at 2.29 Å. S2 has 1 P at 2.10 Å and 3 Cu (2 at 2.28 and 1 at 2.29 Å). S3 has 1 P at 2.12 Å and 3 Cu (1 at 2.27, 1 at 2.30 and 1 at 2.33 Å). The shortest Cu–Cu distance is 3.52 Å.", "Formation energy: −0.317 eV per atom, from fcc Cu (space group Fm-3m), black P (space group Cmce; measured enthalpies usually start from red P or else from white P, which lies higher) and orthorhombic S₈ (space group Fddd).", "Magnetism: no moments survive from a start with parallel spins.", "Band gap (rev-vdW-DF2): 0.98 eV, indirect, from the zone-boundary point k = (0, 0.5, 0) to Γ. The least direct gap is 0.99 eV, at Γ. Here k is in the reciprocal axes of the conventional cell."]}, "run_times": {"this_calculation": ["VASP, rev-vdW-DF2 single point, 3 runs (16 atoms): from 36 s (3×3×3 k-mesh, spin-polarised, light settings) to 2.6 min (96 k-points) on 32 vCPUs, summing to 4.0 min.", "The learned potential PET-OMat, finite-difference Hessian to precondition DFT's relaxation, 2 runs (16 atoms): 9 to 10 s each on 4 vCPUs (AMD EPYC).", "VASP, rev-vdW-DF2 relaxation, 2 runs (16 atoms, 3 steps): 81 s (3×3×3 k-mesh) and 1.9 min (36 k-points) on 32 vCPUs (AMD EPYC).", "VASP, rev-vdW-DF2 single point with band energies (16 atoms, 72 k-points, bands at 122 k-points): 2.3 min on 32 vCPUs (Intel Xeon).", "Together these used 5.1 vCPU-hours."]}}